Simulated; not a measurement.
{"film": "Mo5Si3", "face": "Mo₅Si₃(110)", "precursor": "MoH2Cp2", "co_reactants": ["SiHCl3", "H2"], "abbreviations": {"CpH": "cyclopentadiene, C5H6", "Cp": "cyclopentadienyl, C5H5"}, "about": "A calculated cycle of thermal atomic layer deposition (ALD), in growth on one face of the film itself, so it says nothing of nucleation on another material. Its values are calculated, and use a measurement only where they say so. The precursor and the process may never have been tried, and volatility wasn't calculated. * marks an adsorbed species, (g) a gas and (s) a solid. Formulas show which atoms are joined, and no multiple bonds.", "caveat": "In rev-vdW-DF2's tests of this slab with Cl, CO and an adatom, a finer k-mesh than the energies' moved an energy of adsorption by up to 0.01 eV (0.7%), a wider cell (where the site was the same) by 0.010 eV (0.5%), and more held layers by 0.11 eV (5.8%), where the percentages are of those energies' mean size.", "series": ["Thermal ALD on Mo₅Si₃(110) with SiHCl3 and then H2, in which the metal's precursor changes", "Thermal ALD on Mo₅Si₃(110) from MoH2Cp2, in which the co-reactant changes", "Thermal ALD from MoH2Cp2 and SiHCl3 and then H2, in which the film or its face changes"], "conditions": "MoH2Cp2 at 10 Pa for 2 s, then SiHCl3 at 100 Pa for 10 s, then H2 at 100 Pa for 10 s, each followed by 5 s in vacuum.", "method": {"slab": "The slab was cut from the crystal at rev-vdW-DF2's lattice (a = 9.661, c = 4.905 Å), and is 6.8 Å thick, with its lowest 39% of atoms held and Si outermost. In rev-vdW-DF2 it had the lowest surface energy of 18 endings of 3 low-index faces that aren't polar, each in its smallest cell, at chemical potentials midway between those of the film's equilibria with its two neighbouring solids.", "dft": "Plane-wave PAW DFT in our DFT code. Each adsorbed fragment and each step was calculated alone on a slab about 11 to 14 Å wide. Learned potentials proposed poses and paths, and rev-vdW-DF2 gave the structures and the adsorbates' harmonic vibrations. r²SCAN+rVV10, optB88-vdW and RPBE are single points on those. optB88-vdW is close kin to rev-vdW-DF2, so their agreement shows little. RPBE has no dispersion, and can leave a molecule unbound on those structures, which acts as a false barrier to its landing, so its kinetics means little for bulky precursors.", "network": "The steps were listed by rule: the loss of each ligand, the scissions of small fragments, chosen transfers of H and of ligands, and the ways to volatile products. A step outside that list may be faster. A metal complex or silane that any of our cycles doses is taken only in the pose in which it lands, even where a step makes it on the face. Some have a form that is lower by 0.2 to about 2 eV, so such a step can be far too slow. A larger ligand breaks down only by the one or two routes that a rough search with the learned potential PET-MAD found easiest, and takes H in one order. That choice matters: for one Ru precursor, adding other cycles' carbon fragments cut the growth 7 to 600 times, and the precursor's own deposition thousands of times.", "rates": "Harmonic transition-state theory, on the adsorbates' own modes less a saddle's lowest, with those under 50 cm⁻¹ raised to that, and ideal gases with their full entropy. There's no tunnelling, and equivalent paths count once. Diffusion and a molecule's landing in its adsorbed state are assumed to have no barrier. An atom joins or leaves a solid, with no barrier, as a bare adatom. On a flat face a lone one usually lies well above the solid, so the last ligand may leave more easily at a real step or island. A metal atom can also do so with one of the face's O, as at a kink, and in a further run with one halogen. Either can give etching, which may or may not be real. Where DFT's layers of a compound film's own elements, or of Al or Zn, gather into islands, atoms also pass straight between those and the solids, which can speed etching as well as growth, though a step's values are a lone adatom's. Other atoms first have to leave theirs.", "simulation": "Our own mean-field rate equations, with 15 sites a nm² and nothing fitted to measurements, ran from the clean face for up to 100 cycles. Residues can go on building up for thousands, so even a growth that isn't marked as still changing may later fall, or stop. By-products never return, one with a metal, Si or B but no C or H leaves no faster than its vapour pressure in that functional allows (where it isn't also a reactant, and the calculated solids and 100 Pa of O2 can make it up; RPBE's is often many powers of ten above the others', and can give false etching), and the face keeps its structure. In a cycle, residues stay on top and block the face, and a solid that their chemical potentials favour is only noted. The precursor was also run by itself, on the steps that all its cycles on this face share, and once more with its metal's carbides, nitrides, oxides and phosphides free to grow and one atomic layer of the film within reach. Any carbon of its own can also become graphite, with no barrier, in a third such run, and in no other. In those three its own O, and its N except on a nitride, are crowded as its other fragments are. No other solid has a surface of its own, so the model can miss the growth of an oxide that ends a real window. The cycles ended sooner only where they repeated exactly, or were very slow to integrate. Any others are marked as still changing if their deposit varied by over 5% plus 0.005 atoms a nm² in the last 30, unless they swing. A swing's mean can depend on the time steps. The metal and each calculated compound of the film's two elements can grow, with no barrier to nucleation or to mixing, though a bare metal atom reaches a compound only through its pure solid, and one atomic layer of the earlier film can react in each cycle, or in the whole of a reactant's run by itself. Many windows rest on that depth. Si or B that nothing takes up stays adsorbed, so its dose limits itself by assumption. Bare foreign adatoms that are under 1e-20 a site name no solid, unless the face also holds islands of them, or bare carbon chains.", "crowding": "A fragment's binding weakens as in DFT's layers of it, or of one with the same two or more atoms other than H, and steeply beyond the densest, which a small cell can make too sharp for a large ligand. Any other, and NH3, is raised by the layer's spreading pressure times its van der Waals footprint, and if it's volatile by at most its binding. Any attraction in DFT's layers is left out, unless single atoms gather into islands. A gas with a calculated vapour pressure counts as volatile above 1e-4 Pa, a sharp switch that can itself start or stop the growth. Only this cycle's own layers lend their curves, so another cycle on this face may crowd the same fragment differently. A molecule that may lie on top of the layer takes almost no room, so one that evaporates slowly can pile up past a layer. A metal complex's saddle is raised as its reactants are, and any other by the mean of its two sides. There are no hydrogen bonds between unlike species, so NH3 and H2O are hindered too much. In 5678 of our rev-vdW-DF2 calculations of a fragment or a saddle in a layer of another, made after this rule was chosen, the mean rise was 0.52 eV, and 0.80 eV by this rule, whose mean error was 0.50 eV (77% of the rises' mean size). 40% of those layers were of O, CO, Cl or F, and 75% on pure metals. A full layer can jam, since a step's products need their whole size in it, which can give a false lack of growth. Growth can be very sensitive to those sizes: making one residue 7% smaller cut one cycle's a hundredfold, and giving fragments that differ only in H their own sizes, in place of one, moved some onsets by over 200 K, in several functionals alike. The model also assumes that H crowds only H, that bare metal atoms crowd only each other, that a co-reactant's own O, N, halogen, Si, B, Al or Zn species crowd only each other (but for O beside a halide or oxide precursor), and that all the rest crowd each other. In DFT's layers those groups do crowd each other. The assumption stands in for a real layer's defects and for reactions on top of it, so the groups' amounts can add up to more than a real face holds. One further run has a single group. Where a layer was calculated in two cells, and its lone fragment binds more strongly in the wider one than in the narrower, that gain is left out, as is any smaller repulsion."}, "checks_against_measurements": ["This model missed our pass mark against published processes (70% of each outcome right, and temperatures within 50 K, better than guessing their median and 75% in order). So did an earlier version, whose cases guided its changes. It ran at its own doses, on flat faces, and is fitted to no case, but wasn't built blind to any. Growth counted, self-limited or not, at any temperature that the paper tried, unless one foreign solid stayed favoured. The figures are rev-vdW-DF2's. Its new cases are too few for a pass. Of 6 processes that grew the metal, it grew it in 3, but all of those are just old cases with one more dose. In 6 that grew an oxide or a nitride, it grew no metal, but nothing else either. For 7 precursors, its temperatures of decomposition were a mean 219 K from the published ones (42% of the absolute temperature; +162 K with its sign), or 120 K (23%; +40 K) if their carbon can become graphite, against 85 K for guessing their median. Many of the published ones are only upper bounds, and one is disputed. On the old cases, which are no test of the changes, it grew the metal in 19 of the 24 that did (RPBE in 4, and rev-vdW-DF2 in 2 if every adsorbate crowds every other), and wrongly in 3 of the 11 that didn't. It was off by 78 K (16%; +58 K) in 18 lowest reported temperatures of growth, against 47 K for guessing, and by 267 K (50%; +255 K) in 8 of decomposition, or 126 K (24%; +37 K) with graphite, against 86 K. Temperatures outside 50 to 650 °C count as those ends, and without graphite 9 of the 15 precursors didn't decompose below 650 °C. Most of the processes that grew the metal burn the ligands of Ru, Rh or Ir, and none confirms the model's growth from a chloride, or of a silicide or an aluminide.", "The model also missed our pass mark on published processes for Co, Cu, Ni, Pt, W and four nitrides, with no silicide or aluminide among them. They were listed beforehand, but the model was then changed after runs on closely related cycles, and a few weren't calculated. In rev-vdW-DF2 it grew the metal in 13 of 15 that did (7 if every adsorbate crowds every other, and 4 in RPBE), though two of those were only a Cu precursor's own decomposition. The count stayed at 13 until more of nitrogen's steps were added, which made it 14, but that came after these results had been seen, so the gain is no test. It grew the metal in just 2 of 12 more that had been set aside as poorer tests. It grew a conducting nitride in 2 of 10 that did, and only from 450 °C. Of 28 that gave an oxide, another nitride or nothing, it wrongly grew the conductor in 11 (4 with that crowding), and nothing in 14. With O₂ or O₃ as the only co-reactant, all 12 processes of Co, Cu, Ni and W really gave oxides, but it gave the metal in 7. It was off by a mean 122 K (23% of the absolute temperature; +89 K with its sign) in 11 lowest reported temperatures of growth, most of all on the nitrides, against 79 K for guessing their median. In 11 temperatures of decomposition, many only bounds and none on Cu or Ni, it was off by 264 K (51%; +264 K), or 135 K (26%; +84 K) with graphite, against 66 K. Those figures count as 650 °C the 2 that didn't grow below that, and the 7 that didn't decompose (1 with graphite).", "Against the tabulated enthalpies of 26 whole reactions of 12 precursors (halides, carbonyls and RuO₄), for each molecule of precursor, the mean absolute error was 1.57 eV (47% of the mean size) in rev-vdW-DF2, 1.59 (47%) in r²SCAN+rVV10, 1.94 (57%) in optB88-vdW and 1.76 (52%) in RPBE. Every one was too far uphill in every method, so the methods' spread doesn't show this error. VASP repeated three of them in all but RPBE, and was a further 0.05 to 0.36 eV uphill (2% to 13% of the error). In rev-vdW-DF2, 93 differences between them of over 0.3 eV (5.1 on average) were 15% off, and 95% had the right sign. So rev-vdW-DF2 missed our pass mark (0.5 eV and 15%). For 3 that burn two precursors' ligands, the mean absolute error was 5.53 eV (8.9% of the mean size) in rev-vdW-DF2, 4.46 (7.1%) in r²SCAN+rVV10, 5.67 (9.1%) in optB88-vdW and 4.88 (7.8%) in RPBE. So rev-vdW-DF2 missed our pass mark (the same).", "Against 15 barriers of small molecules on Ru, Rh, Ir and NiAl, derived from measurements (three are those of functionals that match molecular beams, one of them RPBE), the mean absolute error was 0.41 eV (46% of the mean size) in rev-vdW-DF2, 0.50 (55%) in r²SCAN+rVV10, 0.35 (39%) in optB88-vdW and 0.16 (18%) in RPBE. On average rev-vdW-DF2 put the 7 from the gas 0.56 eV (77%) too low, the 5 splittings on the surface 0.29 eV (31%) too low and the 3 recombinations 0.28 eV (22%) too high. In rev-vdW-DF2, 29 differences between them of over 0.2 eV (0.87 on average) were 58% off, and 86% had the right sign. So rev-vdW-DF2 missed our pass mark (0.2 eV and 25%, with differences under 50% off and 85% right in sign). RPBE met it. Trends between faces are barely tested. No measured case had a halogen, a precursor or a large ligand, or was on Mo or a silicide.", "Against 9 binding energies of H, O and small molecules on Ru, Rh and Ir, derived from measurements, the mean absolute error was 0.33 eV (29% of the mean size) in rev-vdW-DF2, 0.49 (43%) in r²SCAN+rVV10, 0.33 (29%) in optB88-vdW and 0.29 (25%) in RPBE. In rev-vdW-DF2, all of them were too strong. RPBE's error is mostly that of NH₃ and two alkanes, which it binds too weakly or not at all. In rev-vdW-DF2, 7 differences between them of over 0.2 eV (0.61 on average) were 25% off, and 100% had the right sign. So rev-vdW-DF2 missed our pass mark (0.2 eV and 25%, with differences under 50% off and 85% right in sign). Trends between faces are barely tested. No measured case had a halogen, a precursor or a large ligand, or was on Mo or a compound."], "this_network": {"fragments": 82, "steps": {"with a saddle": 113, "with no saddle on their lowest proposed path": 1, "with an estimated top": 3, "dropped, since a fragment of theirs falls apart by itself": 1}, "layers": 14}, "how_steps_are_given": "Each functional's list is the reaction energy and the barrier (electronic, in eV), and log10 of the rate constant per second at 200, 300 and 400 °C. All are for the bare face, and count from reactants that lie apart, so crowding changes them. A rate is the constant times each reactant's coverage, and a landing's is for one site at its dose's pressure. The bonds and the prefactor are rev-vdW-DF2's, and the prefactor goes with the electronic barrier at 300 °C. The lists of fastest steps rank only scissions, chosen transfers and desorption, and not additions or most other reverse steps, which may be faster.", "cycle": {"simulation": "rev-vdW-DF2's at 400 °C", "outcome": "no growth of Mo5Si3, with solid MoC favoured", "route": "A closed route for one unit of film, which doesn't run at any useful rate. It's pieced together from the commonest steps in any of that simulation's cycles, with a preference for taking up a co-reactant and for ordinary by-products.", "net": {"reaction": "5 MoH2Cp2(g) + 3 SiHCl3(g) + 3 H2(g) → Mo5Si3(s) + 10 CpH(g) + 9 HCl(g)", "electronic energy, and free energy at 200, 300 and 400 °C with each gas at 1 bar, in eV": {"rev-vdW-DF2": [4.65, -1.32, -2.63, -3.9], "r²SCAN+rVV10": [5.53, -0.44, -1.75, -3.02], "optB88-vdW": [5.33, -0.64, -1.95, -3.22], "RPBE": [2.75, -3.22, -4.53, -5.8]}, "agreement": "The functionals agree on the sign at 300 °C, where they differ by up to 2.78 eV, or 102% of its mean size.", "by_other_methods": {"about": "Enthalpy at 298 K, partly from measurement. The gases and the solid's free atoms are in each method, in Gaussians, with rev-vdW-DF2's vibrations. The atoms condense by their elements' measured enthalpies of sublimation (CRC Handbook, 2000), and a compound forms from its elements in rev-vdW-DF2. It has no spin–orbit coupling, whose lowering of a heavy atom would put deposition further downhill. No rate or simulation uses it. Against the tabulated enthalpies of 12 reductions of gaseous halides and oxides by H₂, the mean absolute error was 0.46 eV (20% of the mean size) in ωB97M-V, 0.55 (23%) in ωB97M(2) and 0.35 (15%) in CCSD(T). So ωB97M-V missed our pass mark (0.5 eV and 15%). On the 26 reactions by which the slabs' methods were checked, the mean absolute error was 0.72 eV (21% of the mean size) in ωB97M-V, 0.85 (25%) in ωB97M(2) and 0.32 (9.4%) in CCSD(T). On the 3 that burn ligands, the mean absolute error was 1.68 eV (2.7% of the mean size) in ωB97M-V, 1.68 (2.7%) in ωB97M(2) and 0.32 (2.1%) in CCSD(T) (on the 1 that gave a value). No scored case had Rh or Ir.", "enthalpy_at_25_°C_eV": {"CCSD(T)": 3.0, "ωB97M-V": 1.89, "ωB97M(2)": 4.93}}}, "doses": [{"dose": "MoH2Cp2", "sum": "5 MoH2Cp2(g) → 5 Mo(Cp)* + 5 CpH(g) + 5/2 H2(g)", "steps": [{"step": "MoH2Cp2(g) → MoH2Cp2*", "times": "5", "rev-vdW-DF2": [-1.57, 0.0, 3.7, 3.7, 3.7], "r²SCAN+rVV10": [-1.71, 0.0, 3.7, 3.7, 3.7], "optB88-vdW": [-1.64, 0.0, 3.7, 3.7, 3.7], "RPBE": [0.1, 0.1, -2.8, -2.5, -2.2]}, {"step": "MoH2Cp2* → MoH2(Cp)* + (Cp)*", "times": "5", "note": "Its top is the highest of several saddles.", "rev-vdW-DF2": [-1.49, 0.31, 10.8, 11.2, 11.6], "r²SCAN+rVV10": [-1.53, 0.36, 10.2, 10.8, 11.2], "optB88-vdW": [-1.34, 0.3, 10.9, 11.3, 11.6], "RPBE": [-1.46, 0.28, 11.1, 11.5, 11.8], "bonds_at_the_saddle": "Mo–C 2.66 Å", "log10_prefactor": 14.0}, {"step": "MoH2(Cp)* → MoH(Cp)* + H*", "times": "5", "rev-vdW-DF2": [-0.32, 0.03, 13.0, 13.1, 13.1], "r²SCAN+rVV10": [-0.36, 0.03, 13.0, 13.1, 13.1], "optB88-vdW": [-0.34, 0.04, 13.0, 13.0, 13.0], "RPBE": [-0.33, 0.04, 13.0, 13.0, 13.0], "bonds_at_the_saddle": "Mo–H 2.08 Å", "log10_prefactor": 13.4}, {"step": "MoH(Cp)* → Mo(Cp)* + H*", "times": "5", "rev-vdW-DF2": [-0.08, 0.07, 12.6, 12.7, 12.8], "r²SCAN+rVV10": [-0.11, 0.06, 12.7, 12.8, 12.8], "optB88-vdW": [-0.09, 0.08, 12.5, 12.7, 12.7], "RPBE": [-0.11, 0.08, 12.5, 12.7, 12.7], "bonds_at_the_saddle": "Mo–H 2.15 Å", "log10_prefactor": 13.4}, {"step": "(Cp)* + H* → CpH*", "times": "5", "rev-vdW-DF2": [-0.34, 0.63, 6.4, 7.6, 8.4], "r²SCAN+rVV10": [-0.39, 0.64, 6.2, 7.5, 8.3], "optB88-vdW": [-0.31, 0.66, 6.1, 7.3, 8.2], "RPBE": [-0.29, 0.59, 6.9, 8.0, 8.7], "bonds_at_the_saddle": "C–H 1.57 Å", "log10_prefactor": 13.1}, {"step": "CpH* → CpH(g)", "times": "5", "rev-vdW-DF2": [1.69, 1.69, 1.2, 4.2, 6.3], "r²SCAN+rVV10": [1.85, 1.85, -0.6, 2.7, 5.0], "optB88-vdW": [1.62, 1.62, 1.9, 4.8, 6.8], "RPBE": [0.48, 0.48, 13.0, 13.1, 13.1], "log10_prefactor": 19.0}, {"step": "2 H* → H2*", "times": "5/2", "note": "Its top is the highest of several saddles.", "rev-vdW-DF2": [1.01, 1.18, 2.1, 4.3, 6.0], "r²SCAN+rVV10": [1.17, 1.29, 0.9, 3.4, 5.2], "optB88-vdW": [0.96, 1.14, 2.5, 4.7, 6.3], "RPBE": [0.86, 1.11, 2.8, 5.0, 6.5], "bonds_at_the_saddle": "H–H 0.76 Å", "log10_prefactor": 14.8}, {"step": "H2* → H2(g)", "times": "5/2", "rev-vdW-DF2": [0.06, 0.06, 11.4, 11.4, 11.3], "r²SCAN+rVV10": [0.05, 0.05, 11.5, 11.4, 11.4], "optB88-vdW": [0.07, 0.07, 11.3, 11.2, 11.2], "RPBE": [-0.01, 0.0, 12.2, 12.0, 11.8], "log10_prefactor": 11.9}]}, {"dose": "SiHCl3", "sum": "5 Mo(Cp)* + 3 SiHCl3(g) → Mo5Si3(s) + 5 CCHCHCC* + 9 H2(g) + 9 Cl*", "steps": [{"step": "Mo(Cp)* → Mo(cyclo[CCHCHCHCH])* + H*", "times": "5", "rev-vdW-DF2": [0.58, 1.45, -1.6, 0.8, 2.5], "r²SCAN+rVV10": [0.58, 1.54, -2.6, 0.0, 1.8], "optB88-vdW": [0.66, 1.56, -2.8, -0.2, 1.7], "RPBE": [0.93, 1.68, -4.1, -1.2, 0.8], "bonds_at_the_saddle": "C–H 1.54 Å", "log10_prefactor": 13.5}, {"step": "Mo(cyclo[CCHCHCHCH])* → Mo* + cyclo[CCHCHCHCH]*", "times": "5", "note": "Its top is the highest of several saddles.", "rev-vdW-DF2": [1.7, 2.64, -15.1, -10.2, -6.8], "r²SCAN+rVV10": [1.7, 2.92, -18.1, -12.7, -8.9], "optB88-vdW": [1.6, 2.5, -13.6, -9.0, -5.7], "RPBE": [1.47, 2.74, -16.2, -11.1, -7.6], "bonds_at_the_saddle": "Mo–C 4.39 Å", "log10_prefactor": 13.0}, {"step": "SiHCl3(g) → SiHCl3*", "times": "3", "rev-vdW-DF2": [-0.38, 0.0, 4.8, 4.8, 4.8], "r²SCAN+rVV10": [-0.41, 0.0, 4.8, 4.8, 4.8], "optB88-vdW": [-0.47, 0.0, 4.8, 4.8, 4.8], "RPBE": [0.36, 0.36, -2.3, -1.4, -0.7]}, {"step": "cyclo[CCHCHCHCH]* → CHCHCHCHC*", "times": "5", "rev-vdW-DF2": [0.01, 1.0, 2.8, 4.5, 5.8], "r²SCAN+rVV10": [0.04, 1.14, 1.3, 3.3, 4.7], "optB88-vdW": [0.02, 1.06, 2.1, 4.0, 5.3], "RPBE": [0.14, 1.17, 1.0, 3.0, 4.5], "bonds_at_the_saddle": "C–C 1.85 Å", "log10_prefactor": 13.3}, {"step": "CHCHCHCHC* → CCHCHCHC* + H*", "times": "5", "rev-vdW-DF2": [-0.33, 0.7, 7.5, 8.7, 9.5], "r²SCAN+rVV10": [-0.46, 0.73, 7.2, 8.4, 9.3], "optB88-vdW": [-0.25, 0.69, 7.6, 8.7, 9.5], "RPBE": [-0.17, 0.51, 9.5, 10.3, 10.9], "bonds_at_the_saddle": "C–H 1.66 Å", "log10_prefactor": 14.8}, {"step": "SiHCl3* → SiCl3* + H*", "times": "3", "rev-vdW-DF2": [-1.29, 0.08, 11.5, 11.7, 11.7], "r²SCAN+rVV10": [-1.29, 0.06, 11.7, 11.8, 11.8], "optB88-vdW": [-1.19, 0.11, 11.2, 11.4, 11.5], "RPBE": [-0.89, 0.22, 10.0, 10.4, 10.6], "bonds_at_the_saddle": "Si–H 1.55 Å", "log10_prefactor": 12.3}, {"step": "CCHCHCHC* → CCHCHCC* + H*", "times": "5", "rev-vdW-DF2": [0.53, 1.5, -0.5, 2.1, 3.9], "r²SCAN+rVV10": [0.65, 1.65, -2.1, 0.8, 2.8], "optB88-vdW": [0.47, 1.49, -0.4, 2.2, 4.0], "RPBE": [0.55, 1.44, 0.1, 2.6, 4.3], "bonds_at_the_saddle": "C–H 1.83 Å", "log10_prefactor": 15.2}, {"step": "SiCl3* → SiCl2* + Cl*", "times": "3", "rev-vdW-DF2": [-0.82, 0.31, 9.6, 10.2, 10.6], "r²SCAN+rVV10": [-0.86, 0.33, 9.4, 10.0, 10.5], "optB88-vdW": [-0.83, 0.32, 9.5, 10.1, 10.5], "RPBE": [-0.8, 0.19, 10.9, 11.2, 11.5], "bonds_at_the_saddle": "Si–Cl 2.43 Å", "log10_prefactor": 12.9}, {"step": "SiCl2* → SiCl* + Cl*", "times": "3", "rev-vdW-DF2": [-0.33, 0.77, 4.4, 5.8, 6.8], "r²SCAN+rVV10": [-0.36, 0.87, 3.3, 4.9, 6.1], "optB88-vdW": [-0.3, 0.8, 4.1, 5.6, 6.6], "RPBE": [-0.22, 0.88, 3.2, 4.8, 6.0], "bonds_at_the_saddle": "Si–Cl 3.04 Å", "log10_prefactor": 12.6}, {"step": "SiCl* → Cl* + Si*", "times": "3", "rev-vdW-DF2": [-0.14, 0.93, 2.8, 4.6, 5.8], "r²SCAN+rVV10": [-0.13, 1.09, 1.2, 3.2, 4.6], "optB88-vdW": [-0.09, 0.94, 2.7, 4.5, 5.7], "RPBE": [0.01, 0.93, 2.9, 4.6, 5.8], "bonds_at_the_saddle": "Si–Cl 2.17 Å", "log10_prefactor": 12.8}, {"step": "2 H* → H2*", "times": "9", "values": "as above"}, {"step": "H2* → H2(g)", "times": "9", "values": "as above"}, {"step": "Mo* → Mo(s)", "times": "5", "reaction_energy_eV": {"rev-vdW-DF2": -1.62, "r²SCAN+rVV10": -1.6, "optB88-vdW": -1.6, "RPBE": -1.41}}, {"step": "5/3 Mo(s) + Si* → 1/3 Mo5Si3(s)", "times": "3", "reaction_energy_eV": {"rev-vdW-DF2": -1.21, "r²SCAN+rVV10": -1.34, "optB88-vdW": -1.14, "RPBE": -1.21}}]}, {"dose": "H2", "sum": "5 CCHCHCC* + 29/2 H2(g) + 9 Cl* → 5 CpH(g) + 9 HCl(g)", "steps": [{"step": "H2(g) → H2*", "times": "29/2", "rev-vdW-DF2": [-0.06, 0.0, 5.8, 5.7, 5.7], "r²SCAN+rVV10": [-0.05, 0.0, 5.8, 5.7, 5.7], "optB88-vdW": [-0.07, 0.0, 5.8, 5.7, 5.7], "RPBE": [0.01, 0.01, 5.8, 5.7, 5.7]}, {"step": "H2* → 2 H*", "times": "29/2", "note": "Its top is the highest of several saddles.", "rev-vdW-DF2": [-1.01, 0.17, 9.3, 9.6, 9.8], "r²SCAN+rVV10": [-1.17, 0.12, 9.8, 10.1, 10.2], "optB88-vdW": [-0.96, 0.18, 9.2, 9.5, 9.8], "RPBE": [-0.86, 0.25, 8.5, 8.9, 9.2], "bonds_at_the_saddle": "H–H 0.76 Å", "log10_prefactor": 11.1}, {"step": "CCHCHCC* + H* → CCHCHCHC*", "times": "5", "rev-vdW-DF2": [-0.53, 0.96, 2.6, 4.4, 5.6], "r²SCAN+rVV10": [-0.65, 1.0, 2.2, 4.1, 5.4], "optB88-vdW": [-0.47, 1.02, 2.0, 3.9, 5.2], "RPBE": [-0.55, 0.89, 3.4, 5.0, 6.2], "bonds_at_the_saddle": "C–H 1.83 Å", "log10_prefactor": 12.9}, {"step": "CCHCHCHC* + H* → CHCHCHCHC*", "times": "5", "rev-vdW-DF2": [0.33, 1.03, 3.4, 5.3, 6.7], "r²SCAN+rVV10": [0.46, 1.19, 1.7, 3.9, 5.5], "optB88-vdW": [0.25, 0.94, 4.3, 6.0, 7.3], "RPBE": [0.17, 0.68, 7.1, 8.4, 9.3], "bonds_at_the_saddle": "C–H 1.66 Å", "log10_prefactor": 14.4}, {"step": "CHCHCHCHC* → cyclo[CCHCHCHCH]*", "times": "5", "rev-vdW-DF2": [-0.01, 0.99, 2.9, 4.7, 6.0], "r²SCAN+rVV10": [-0.04, 1.1, 1.8, 3.8, 5.2], "optB88-vdW": [-0.02, 1.04, 2.4, 4.3, 5.6], "RPBE": [-0.14, 1.03, 2.5, 4.4, 5.7], "bonds_at_the_saddle": "C–C 1.85 Å", "log10_prefactor": 13.4}, {"step": "cyclo[CCHCHCHCH]* + H* → (Cp)*", "times": "5", "rev-vdW-DF2": [0.32, 1.02, 2.4, 4.2, 5.6], "r²SCAN+rVV10": [0.43, 1.2, 0.5, 2.7, 4.2], "optB88-vdW": [0.31, 1.09, 1.7, 3.7, 5.1], "RPBE": [0.31, 1.26, -0.1, 2.1, 3.8], "bonds_at_the_saddle": "C–H 1.70 Å", "log10_prefactor": 13.3}, {"step": "(Cp)* + H* → CpH*", "times": "5", "values": "as above"}, {"step": "CpH* → CpH(g)", "times": "5", "values": "as above"}, {"step": "Cl* + H* → HCl*", "times": "9", "rev-vdW-DF2": [1.91, 1.99, -6.9, -3.3, -0.7], "r²SCAN+rVV10": [2.05, 2.12, -8.4, -4.5, -1.8], "optB88-vdW": [1.91, 2.0, -7.1, -3.5, -0.9], "RPBE": [1.59, 1.82, -5.1, -1.8, 0.5], "bonds_at_the_saddle": "Cl–H 1.41 Å", "log10_prefactor": 14.2}, {"step": "HCl* → HCl(g)", "times": "9", "rev-vdW-DF2": [0.24, 0.24, 11.7, 12.0, 12.2], "r²SCAN+rVV10": [0.24, 0.24, 11.7, 12.0, 12.2], "optB88-vdW": [0.28, 0.28, 11.3, 11.7, 11.9], "RPBE": [-0.02, 0.0, 13.0, 13.1, 13.1], "log10_prefactor": 14.1}]}]}, "competing_reactions": {"fastest_steps_of_each_reactant_and_ligand": {"MoH2Cp2*": [{"step": "MoH2Cp2* → MoHCp2* + H*", "rev-vdW-DF2": [-0.84, 0.23, 11.7, 12.1, 12.4], "r²SCAN+rVV10": [-0.91, 0.25, 11.6, 12.0, 12.3], "optB88-vdW": [-0.7, 0.22, 11.9, 12.2, 12.5], "RPBE": [-0.79, 0.0, 13.0, 13.1, 13.1], "bonds_at_the_saddle": "Mo–H 2.42 Å", "log10_prefactor": 14.2}, {"step": "MoH2Cp2* → MoH2(Cp)* + (Cp)*", "values": "as above"}, {"step": "MoH2Cp2* → MoH2(cyclo[CCHCHCHCH])(Cp)* + H*", "rev-vdW-DF2": [-0.93, 0.76, 5.7, 6.9, 7.7], "r²SCAN+rVV10": [-0.9, 0.82, 5.1, 6.4, 7.3], "optB88-vdW": [-0.79, 0.89, 4.3, 5.8, 6.8], "RPBE": [-0.53, 0.91, 4.1, 5.6, 6.6], "bonds_at_the_saddle": "C–H 1.30 Å", "log10_prefactor": 13.6}, {"step": "MoH2Cp2* → MoH2Cp2(g)", "rev-vdW-DF2": [1.57, 1.57, 1.7, 4.5, 6.4], "r²SCAN+rVV10": [1.71, 1.71, 0.3, 3.3, 5.4], "optB88-vdW": [1.64, 1.64, 0.9, 3.9, 5.9], "RPBE": [-0.1, 0.0, 13.0, 13.1, 13.1], "log10_prefactor": 18.3}], "SiHCl3*": [{"step": "SiHCl3* → SiHCl3(g)", "rev-vdW-DF2": [0.38, 0.38, 12.2, 12.8, 13.1], "r²SCAN+rVV10": [0.41, 0.41, 12.0, 12.6, 12.9], "optB88-vdW": [0.47, 0.47, 11.3, 12.0, 12.5], "RPBE": [-0.36, 0.0, 13.0, 13.1, 13.1], "log10_prefactor": 16.1}, {"step": "SiHCl3* → SiCl3* + H*", "values": "as above"}, {"step": "SiHCl3* → SiHCl2* + Cl*", "rev-vdW-DF2": [-2.0, 0.32, 8.6, 9.2, 9.6], "r²SCAN+rVV10": [-2.05, 0.39, 7.9, 8.6, 9.1], "optB88-vdW": [-1.91, 0.4, 7.8, 8.5, 9.0], "RPBE": [-1.6, 0.69, 4.7, 5.9, 6.8], "bonds_at_the_saddle": "Si–Cl 2.28 Å", "log10_prefactor": 12.0}], "H2*": [{"step": "H2* → H2(g)", "values": "as above"}, {"step": "H2* → 2 H*", "values": "as above"}], "(Cp)*": [{"step": "(Cp)* → cyclo[CCHCHCHCH]* + H*", "rev-vdW-DF2": [-0.32, 0.71, 7.0, 8.1, 8.9], "r²SCAN+rVV10": [-0.43, 0.77, 6.3, 7.5, 8.4], "optB88-vdW": [-0.31, 0.78, 6.2, 7.4, 8.3], "RPBE": [-0.31, 0.96, 4.3, 5.9, 7.0], "bonds_at_the_saddle": "C–H 1.70 Å", "log10_prefactor": 14.3}, {"step": "(Cp)* → CHCHCHCHCH*", "rev-vdW-DF2": [-0.35, 0.64, 6.7, 7.8, 8.6], "r²SCAN+rVV10": [-0.34, 0.67, 6.4, 7.5, 8.4], "optB88-vdW": [-0.31, 0.67, 6.4, 7.5, 8.4], "RPBE": [0.0, 0.82, 4.8, 6.2, 7.3], "bonds_at_the_saddle": "C–C 2.09 Å", "log10_prefactor": 13.4}]}, "the_precursor_alone": {"about": "One dose and purge of the precursor on the clean face at 400 °C, in rev-vdW-DF2's simulation.", "gases_given_off_less_taken_up_per_nm2": {"H2(g)": 5.2, "MoH2Cp2(g)": -1.8, "CpH(g)": 0.014, "C2H2(g)": 0.0096}, "left_on_each_nm2": {"CCHCHCC*": 1.8, "Mo(cyclo[CCHCHCHCH])*": 1.3, "Mo(Cp)*": 0.58}, "one_of_its_routes": "MoH2Cp2(g) → Mo(Cp)* + CCHCHCC* + 5/2 H2(g)", "steps": [{"step": "MoH2Cp2(g) → MoH2Cp2*", "values": "as above"}, {"step": "MoH2Cp2* → MoHCp2* + H*", "values": "as above"}, {"step": "MoHCp2* → MoH(Cp)* + (Cp)*", "rev-vdW-DF2": [-0.97, 0.49, 7.7, 8.6, 9.3], "r²SCAN+rVV10": [-0.98, 0.54, 7.1, 8.2, 8.9], "optB88-vdW": [-0.98, 0.44, 8.2, 9.0, 9.6], "RPBE": [-1.0, 0.55, 7.0, 8.1, 8.8], "bonds_at_the_saddle": "Mo–C 2.89 Å", "log10_prefactor": 12.9}, {"step": "MoH(Cp)* → Mo(Cp)* + H*", "values": "as above"}, {"step": "(Cp)* → cyclo[CCHCHCHCH]* + H*", "values": "as above"}, {"step": "cyclo[CCHCHCHCH]* → CHCHCHCHC*", "values": "as above"}, {"step": "CHCHCHCHC* → CCHCHCHC* + H*", "values": "as above"}, {"step": "CCHCHCHC* → CCHCHCC* + H*", "values": "as above"}, {"step": "2 H* → H2*", "times": "5/2", "values": "as above"}, {"step": "H2* → H2(g)", "times": "5/2", "values": "as above"}]}, "by_thermodynamics": {"about": "Each reactant's most favourable overall reaction by itself or with the film, whatever its rate, among the calculated solids and this network's gases, by rev-vdW-DF2's free energy at 300 °C.", "MoH2Cp2": {"reaction": "18/7 Mo5Si3(s) + MoH2Cp2(g) → 27/7 MoSi2(s) + 10 MoC(s) + 6 H2(g)", "electronic energy, and free energy at 200, 300 and 400 °C with each gas at 1 bar, in eV": {"rev-vdW-DF2": [-3.49, -6.98, -7.43, -7.9], "r²SCAN+rVV10": [-2.57, -6.07, -6.51, -6.99], "optB88-vdW": [-3.09, -6.59, -7.04, -7.51], "RPBE": [0.17, -3.33, -3.78, -4.25]}, "agreement": "The functionals agree on the sign at 300 °C, where they differ by up to 3.65 eV, or 59% of its mean size."}, "SiHCl3": {"reaction": "0.03571 Mo5Si3(s) + SiHCl3(g) → 0.1786 MoSi2(s) + 3/4 SiCl4(g) + 1/2 H2(g)", "electronic energy, and free energy at 200, 300 and 400 °C with each gas at 1 bar, in eV": {"rev-vdW-DF2": [-0.14, -0.2, -0.21, -0.22], "r²SCAN+rVV10": [-0.15, -0.21, -0.22, -0.23], "optB88-vdW": [-0.09, -0.15, -0.16, -0.17], "RPBE": [-0.06, -0.12, -0.13, -0.14]}, "agreement": "The functionals agree on the sign at 300 °C, where they differ by up to 0.09 eV, or 50% of its mean size."}, "H2": "none"}, "decomposition_in_the_gas": {"method": "Single points in Gaussian bases in our DFT code, on PBE0-D3(BJ) structures, for the single steps that a search with the learned potential OrbMol-v2 found likeliest. Saddles have transition-state theory's rates, and bonds that break without one a ceiling, from rejoining at every collision. The rates are for 10 Pa of the vapour in 100 Pa of N2, and are forward ones alone, so less is lost where the products rejoin. Surfaces, chains and routes of several steps aren't counted, and can be far faster. Against 5 measured rates of silanes' and aluminium alkyls' eliminations at high pressure, the rates were off by a mean factor of 18.1 in ωB97M-V, 19.8 in PBE0-D3(BJ) and 86.0 in r²SCAN-D4. As free-energy barriers, in ωB97M-V, 8 differences between them of over 0.2 eV (0.68 on average) were 29% off, and 100% had the right sign. So ωB97M-V missed our pass mark (tenfold, with differences under 50% off and 85% right in sign). No transition metal's rate was checked, nor the slowing at low pressure. These rates aren't in the simulation.", "MoH2Cp2": {"fastest_at_400_°C": "MoH2Cp2 → MoCp2 + H2", "doubts": ["Some of these results are doubtful; see the notes after them."], "log10 of a ceiling on the calculated channels' forward rate per second at 200, 300 and 400 °C": {"ωB97M-V": [-1.3, 1.6, 3.7], "PBE0-D3(BJ)": [-1.9, 1.2, 3.3], "r²SCAN-D4": [-2.4, 0.8, 3.0], "ωB97M(2)": [-4.0, -0.6, 1.8]}, "notes_on_the_results": {"doubts": ["The fastest channel, MoH2Cp2 → MoCp2 + H2, needs a change of spin, so its real rate may be lower by many powers of ten.", "CCSD(T)'s barrier of MoH2Cp2 → MoCp2 + H2 isn't given, as its restricted orbitals can't hold opposed spins."]}}, "SiHCl3": {"fastest_at_400_°C": "SiHCl3 → SiCl2 + HCl", "log10 of the calculated channels' forward rate per second at 200, 300 and 400 °C": {"ωB97M-V": [-18.0, -12.5, -8.6], "PBE0-D3(BJ)": [-16.2, -11.0, -7.4], "r²SCAN-D4": [-15.6, -10.5, -7.0], "ωB97M(2)": [-18.8, -13.1, -9.2], "CCSD(T)": [-18.4, -12.8, -8.9]}}, "H2": {"fastest_at_400_°C": "H2 → 2 H", "log10 of a ceiling on the calculated channels' forward rate per second at 200, 300 and 400 °C": {"ωB97M-V": [-39.8, -31.6, -25.8], "PBE0-D3(BJ)": [-38.0, -30.1, -24.5], "r²SCAN-D4": [-39.4, -31.3, -25.6], "ωB97M(2)": [-39.8, -31.6, -25.8], "CCSD(T)": [-40.2, -31.9, -26.1]}}}}, "simulated_growth": {"about": "Simulated every 25 °C. Growth is the metal's atoms a nm² in the last cycle, and counts from 0.15. It's unlimited, as in chemical vapour deposition, if it's over 30 or if a dose of the precursor by itself still deposits over a quarter as much after 200 to 1,900 s of it, on the shared steps, which lack any traps or routes that this cycle's add. That deposit may then still be changing, by tenfold or more. What one reactant deposits otherwise is named at about that share, and etching is a net loss of the metal. Such rates assume an endless supply of gas. Self-limited growth needn't be saturated, since the cycle may clear the residues that stop a reactant by itself. A window is where growth is self-limited, the metal's share of the deposit is within 9 at.% of the film's, the precursor doesn't go on depositing with its residues, and no foreign solid is named. One is named only if it's favoured at the end of every dose (in unlimited growth, of the precursor's), among the elements and the incomplete set of compounds, nearly all binary, that were calculated. The face also has to hold over one atom a nm² of each of its foreign elements, even if only in whole ligands, so a solid may be favoured within a window too. Of several, the one that gains most for each of its atoms is named, though another may be more stable. Where the cycles swing, and no solid passes that test in all of them, one that passes it in over half of them is named. All four functionals put every checked deposition from a halide, a carbonyl or RuO4 too far uphill, by about half of its enthalpy's mean size, so a lack of growth, or etching, may be false even where they agree.", "doubt": "The precursor's carbon has no sink in the model's main runs, so any that stays shuts the face, and limits the growth by assumption. A lack of deposition by the precursor alone, or a window's upper end, is therefore no sign that it's stable. In the other limit, if its carbon can also become graphite with no barrier, which may be too easy, the precursor alone first goes on depositing at 625 °C in rev-vdW-DF2. Only bare C atoms and chains become graphite, so any other fragments can jam the face, and delay that by over 100 K. ", "rev-vdW-DF2": {"outcomes": {"50 to 250 °C": "no growth of Mo5Si3", "275 to 475 °C": "no growth of Mo5Si3, with solid MoC favoured", "500 to 600 °C": "etching, with solid MoC favoured", "625 to 650 °C": "etching, with solid MoC favoured; a dose converts or removes nearly all of the main solid within reach, so the amounts may depend on that assumed depth"}, "°C": [100, 150, 200, 250, 300, 350, 400], "Mo in a cycle": [0, 0, 0, 0, 0, 0, 0], "Si in a cycle": [0, 0, 0, -0.0051, 0.0087, 0, 0], "Mo from the precursor alone, with no sink for its carbon": [0, 0, 0, 0, 0, 0, 0], "Mo from the precursor alone, if its residues can form solids, and its carbon graphite, with no barrier": [0, 0, 0, 0, 0, 0, 0], "where_the_film_loses_almost_only_Si,_which_can't_last": "250 to 275 °C", "C left in broken ligands by its first dose": [7.5, 8.4, 8.8, 9.3, 10, 12, 15], "at_400_°C_where_the_cycles_give_no_growth": {"left_on_each_nm2": {"Cl*": 2.4, "Mo(cyclo[CCHCHCHCH])*": 2.2, "Mo(Cp)*": 1.5, "CCHCHCC*": 0.076}, "most_limiting_step": "The face is still slowly filling with C, of which the doses remove less than they bring."}}, "r²SCAN+rVV10": {"outcomes": {"50 to 500 °C": "no growth of Mo5Si3", "525 °C": "etching", "550 to 575 °C": "etching, with solid Mo2C favoured", "600 to 625 °C": "etching, with solid Mo2C favoured; a dose converts or removes nearly all of the main solid within reach, so the amounts may depend on that assumed depth", "650 °C": "etching; a dose converts or removes nearly all of the main solid within reach, so the amounts may depend on that assumed depth"}, "°C": [100, 150, 200, 250, 300, 350, 400], "Mo in a cycle": [0, 0, 0, 0, 0, 0, 0], "Si in a cycle": [0, 0, 0, 0, 0, 0, 0], "Mo from the precursor alone, with no sink for its carbon": [0, 0, 0, 0, 0, 0, 0], "Mo from the precursor alone, if its residues can form solids, and its carbon graphite, with no barrier": [0, 0, 0, 0, 0, 0, 0], "C left in broken ligands by its first dose": [6.4, 7.6, 8.1, 8.4, 9.1, 10, 12], "at_400_°C_where_the_cycles_give_no_growth": {"left_on_each_nm2": {"Cl*": 2.9, "Mo(Cp)*": 2.1, "Mo(cyclo[CCHCHCHCH])*": 1.4}}}, "optB88-vdW": {"outcomes": {"50 to 100 °C": "no growth of Mo5Si3", "125 to 175 °C": "no growth of Mo5Si3, with solid C favoured", "200 to 225 °C": "no growth of Mo5Si3, with solid SiC favoured", "250 to 475 °C": "no growth of Mo5Si3, with solid MoC favoured", "500 to 575 °C": "etching, with solid MoC favoured", "600 to 625 °C": "etching, with solid MoC favoured; a dose converts or removes nearly all of the main solid within reach, so the amounts may depend on that assumed depth", "650 °C": "etching; a dose converts or removes nearly all of the main solid within reach, so the amounts may depend on that assumed depth"}, "°C": [100, 150, 200, 250, 300, 350, 400], "Mo in a cycle": [0, 0, 0, 0, 0, 0, 0], "Si in a cycle": [0, 0, 0, 0, 0, 0, 0], "Mo from the precursor alone, with no sink for its carbon": [0, 0, 0, 0, 0, 0, 0], "Mo from the precursor alone, if its residues can form solids, and its carbon graphite, with no barrier": [0, 0, 0, 0, 0, 0, 0], "C left in broken ligands by its first dose": [6.2, 7.6, 8.2, 8.7, 9.7, 10, 13], "at_400_°C_where_the_cycles_give_no_growth": {"left_on_each_nm2": {"Cl*": 2.6, "Mo(Cp)*": 2.1, "Mo(cyclo[CCHCHCHCH])*": 1.3, "CCHCHCC*": 0.066}, "most_limiting_step": "The face is still slowly filling with C, of which the doses remove less than they bring."}}, "RPBE": {"outcomes": {"50 to 75 °C": "no growth of Mo5Si3", "100 to 300 °C": "no growth of Mo5Si3, with solid C favoured", "325 to 500 °C": "no growth of Mo5Si3", "525 °C": "no growth of Mo5Si3, with solid Mo2C favoured", "550 °C": "no growth of Mo5Si3, with solid C favoured", "575 °C": "no growth of Mo5Si3, with solid Mo2C favoured", "600 °C": "no growth of Mo5Si3", "625 to 650 °C": "self-limited growth, off the film's composition, with solid Mo2C favoured"}, "°C": [100, 150, 200, 250, 300, 350, 400], "Mo in a cycle": [0, 0, 0, 0, 0, 0, 0], "Si in a cycle": [0, 0, 0, 0, 0, 0.026, 0.071], "Mo from the precursor alone, with no sink for its carbon": [0, 0, 0, 0, 0, 0, 0], "Mo from the precursor alone, if its residues can form solids, and its carbon graphite, with no barrier": [0, 0, 0, 0, 0, 0, 0], "still_changing_in_the_last_cycle": "425 to 475 °C", "C left in broken ligands by its first dose": [0.032, 0.061, 0.1, 0.17, 0.26, 0.36, 0.49], "at_400_°C_where_the_cycles_give_no_growth": {"left_on_each_nm2": {"Mo(Cp)*": 2.4, "Cl*": 0.24, "Mo(cyclo[CCHCHCHCH])*": 0.074}, "most_limiting_step": "The face is still slowly filling with C, of which the doses remove less than they bring."}}, "rev-vdW-DF2, if every adsorbate crowds every other": {"50 to 100 °C": "no growth of Mo5Si3", "125 °C": "no growth of Mo5Si3, with solid MoC favoured", "150 to 200 °C": "no growth of Mo5Si3, with solid C favoured", "225 °C": "no growth of Mo5Si3, with solid MoC favoured", "250 to 575 °C": "no growth of Mo5Si3, with solid C favoured", "600 °C": "self-limited growth, off the film's composition, with solid C favoured", "625 to 650 °C": "self-limited growth, off the film's composition, with solid MoC favoured"}, "rev-vdW-DF2, if a metal atom can join or leave the film with one halogen, as at a kink": {"50 to 250 °C": "no growth of Mo5Si3", "275 to 450 °C": "no growth of Mo5Si3, with solid MoC favoured", "475 to 575 °C": "etching, with solid MoC favoured", "600 to 650 °C": "etching, with solid MoC favoured; a dose converts or removes nearly all of the main solid within reach, so the amounts may depend on that assumed depth"}}, "one_simulated_cycle": {"about": "Cycle 100 of rev-vdW-DF2's simulation at 400 °C, on each nm². Only the largest amounts are given.", "doses": [{"dose": "MoH2Cp2", "gases_given_off_less_taken_up": {"H2(g)": 0.24, "MoH2Cp2(g)": -0.0063}, "left_after_its_purge": {"Mo(cyclo[CCHCHCHCH])*": 2.7, "Cl*": 2.4, "Mo(Cp)*": 1.1, "CCHCHCC*": 0.1}, "change_in_solids": {}}, {"dose": "SiHCl3", "gases_given_off_less_taken_up": {"SiHCl3(g)": -3.4, "SiCl2(g)": 3.4, "H2(g)": 1.6, "HCl(g)": 0.19}, "left_after_its_purge": {"Cl*": 5.6, "Mo(cyclo[CCHCHCHCH])*": 2.6, "Mo(Cp)*": 1.2, "CCHCHCC*": 0.1}, "change_in_solids": {}}, {"dose": "H2", "gases_given_off_less_taken_up": {"HCl(g)": 3.2, "H2(g)": -1.8}, "left_after_its_purge": {"Cl*": 2.4, "Mo(cyclo[CCHCHCHCH])*": 2.2, "Mo(Cp)*": 1.5, "CCHCHCC*": 0.076}, "change_in_solids": {}}], "atoms_still_piling_up_in_each_cycle": {"C": 0.022, "H": 0.021}}, "simulated_window_up_to_400_°C": {"rev-vdW-DF2": "none", "r²SCAN+rVV10": "none", "optB88-vdW": "none", "RPBE": "none", "agreement": "No functional has one.", "rev-vdW-DF2, if every adsorbate crowds every other": "none", "rev-vdW-DF2, if a metal atom can join or leave the film with one halogen, as at a kink": "none"}}